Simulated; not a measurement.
{"formula": "MgSb2O4", "space_group": "P4_2/mbc", "property": "point defect", "of": {"defect": "interstitial O"}, "method": {"name": "r²SCAN supercell at one k-point, searched from several starting structures in PBEsol, relaxed in VASP, given its energies by single points in our DFT code, corrected for its size, and set against HSE06's band edges", "program": "VASP 6.6.1 for the supercells' structures, with our DFT code for their energies, our DFT code for the band edges and the permittivity, and pydefect 0.10.1 for the correction", "known_error": "This sort of defect wasn't checked systematically, but donors' levels deeper than 0.1 eV were 0.4 eV from measured ones on average, and anion vacancies' 0.6 eV, and localised holes were up to 0.8 eV too deep; formation energies were 0.5 eV off for Schottky and Frenkel pairs, nearly all in halides, and a like calculation of neutral oxygen vacancies was 0.8 eV off. All those tests but the oxygen vacancies' had VASP's energies for the supercells, and not our DFT code's. The cells weren't relaxed again in our DFT code, which would usually change the energies only slightly."}, "notes": ["Charges from +2 to −2 were calculated, in a supercell of 56 atoms whose images lie 10.4 Å apart. There, at one mean-value k-point, away from Γ, VASP relaxed 16 defect structures with PBEsol, and then, with r²SCAN, the best at each charge that the defect held. A relaxation stops, often at its first step in the second functional, once it is predicted to gain under 4 meV more in the first or 8 meV in the second, and that gain is counted. One that runs out of steps may have up to 50 meV left. The size correction (after Kumagai and Oba) uses a static permittivity of 8.3 to 10.5 by axis.", "The remaining notes are on the crystal's structure and ground state.", "The gap in r²SCAN is typically 20 to 30% too narrow, by our tests."], "caution": "Some of these results are doubtful; see the notes after them.", "values": {"host_band_gap_eV": 3.42, "stable_charges": [2, 0, -1, -2], "transition_levels": [{"charges": "+2/0", "above_valence_band_eV": 0.92, "below_conduction_band_eV": 2.5}, {"charges": "0/-1", "above_valence_band_eV": null, "below_conduction_band_eV": null}, {"charges": "-1/-2", "above_valence_band_eV": 2.26, "below_conduction_band_eV": 1.17, "kind": "hole localised at the defect"}], "formation_energy_with_fermi_level_at_valence_band_top_eV": {"+2": 0.08, "+1": 1.19, "0": 1.92, "-1": 4.05, "-2": 6.31}, "formation_energy_with_fermi_level_in_mid_gap_eV": 1.92, "growth_for_these_energies": {"favours_the_defect": "most", "chemical_potentials_from_elements_at_0_K_eV": {"O": -2.11}, "in_equilibrium_with": ["solid MgSb₂O₆ from the Materials Project"]}, "opposite_growth": {"chemical_potentials_from_elements_at_0_K_eV": {"O": -2.48}, "in_equilibrium_with": ["elemental Sb", "solid MgO from the Materials Project"], "adds_to_formation_energy_eV": 0.37}, "unpaired_electrons": {"+2": 0, "0": 0, "-1": 1, "-2": 0}}, "structure": {"cell": {"a": 8.506, "c": 5.957}, "sites": [["Mg", "4d", 0, 0.5, 0.25], ["Sb", "8h", 0.1651, 0.1751, 0], ["O", "8g", 0.1773, 0.6773, 0.25], ["O", "8h", 0.1341, 0.4002, 0]], "relaxed_in": "r²SCAN", "starting_structure": "a calculated one from the Materials Project"}, "ground_state": {"method": "r²SCAN", "program": "our DFT code", "energy_above_hull_meV_per_atom": 0, "magnetic_order": "none"}, "notes_on_the_results": {"notes": ["Aligned by the mean electrostatic potential, HSE06's valence-band top lies 0.44 eV below r²SCAN's, and its conduction-band bottom 0.18 eV above r²SCAN's, whose gap is 2.81 eV with the supercell's settings. These values leave out spin–orbit coupling, which narrows the ground state's gap by 0.02 eV. Unless it is said below, a deep level stays put while those edges move, so its depth changes by that edge's shift.", "The formation energies and levels are from single points in our DFT code with r²SCAN, at the same k-point, on the structures that VASP relaxed: the perfect cell's and the defect's at charges of +2, +1, 0, −1 and −2, and also as the trapped hole distorts it. The elements' energies are our DFT code's too, as the chemical potentials are. The structures, the spins, the orbitals that decide which states count and the relaxation that follows a capture are VASP's. So are r²SCAN's own gap and band edges above.", "The level (+2/0) takes more than one electron at once (negative U), and there the charge +1 lies 0.19 eV higher. The level (0/−1) isn't settled, since if the localised hole comes out too deep, it comes out too near the valence band. The crossing (0/−2) doesn't depend on that, and lies 2.19 eV above the valence-band top. At the level (−1/−2) the hole is localised on and around one Sb (one with 4 O neighbours). Its energy is taken from the orbital that it empties, in the distorted cell with that orbital filled, since r²SCAN would spread it out, and moves with the valence-band top from r²SCAN to HSE06. In our tests holes that spread this far over their neighbours came out 0.2 to 0.3 eV too deep in a cell of the usual size.", "At a charge of −2, it has 2 Sb at 2.05 to 2.09 Å. At a charge of 0, it has 1 Sb at 1.85 Å. At a charge of +2, it has 2 Sb at 1.94 Å. At a charge of −1 the defect has the localised hole. 25% of its orbital is on one Sb, with 46% in all on three O and 6% on another Sb nearby. The first Sb's 4 bonds to O, of 1.97 to 2.26 Å, shorten by between 0.02 and 0.16 Å.", "From its element at 0 K, whatever else that would form, it costs 2.11 eV less.", "The following capture's numbers are only for information, and aren't settled, since the carrier is loosely trapped, and in GaN such a one's emission came out 0.8 eV too low. At a charge of −1 the defect can capture an electron from the conduction-band bottom, which frees 1.16 eV. The atoms then move, by 3.1 amu^½ Å in mass-weighted distance, and give 0.79 eV to phonons, so the emission peaks at 0.37 eV. Of that relaxation, 0.28 eV is the correction for the cell's size, mostly for the ions' polarisation beyond it. The motion and its forces are only those within the cell. By the forces that set off that motion, the phonons' mean energy is 52 meV, and so the Huang–Rhys factor is 15. That makes the band 0.48 eV wide at half its height in the cold, and 0.55 eV at 300 K. The two states' parabolas cross 0.04 eV up, which is the classical barrier to capture without light. Any error in HSE06's gap passes into these energies.", "Whether the perfect crystal traps a hole as deeply isn't known.", "These numbers aren't settled, and are only for information. Counted from the valence-band top, the runs put the level (0/−1) at 2.13 eV.", "O₂ is taken as no richer than at 1000 K and 1 bar, and all else is at 0 K. With the Fermi level less than 0.27 eV below the conduction-band bottom its energy is below zero, so it would form until it had pushed the Fermi level back.", "The charge −1 is stable by only 0.07 eV, which is within this method's error, so it may not be stable at all. Only its likeliest places were calculated, so a lower one may have been missed. Only the nearest neighbours are listed, so longer bonds may be left out. HSE06 often makes so wide a gap too narrow, by a few tenths of an eV or, in the widest, by over 2 eV, so levels may lie further from one edge or both than is given, and one just inside the true gap may be missed. The edges' error also passes into the formation energies of charged states, and of those with a shallow or localised carrier."]}, "run_times": {"this_property": ["Our DFT code, r²SCAN single point, 8 runs: from 15 s (28 atoms, 24 k-points) to 72 s (57 atoms, 1 k-point, spin-polarised, charged cell) on 4 vCPUs (Intel Xeon), summing to 5.3 min.", "Our DFT code, HSE06 single point (28 atoms, 36 k-points): 1.9 min on 16 vCPUs (AMD EPYC).", "Our DFT code, r²SCAN single point with band energies, 2 runs (28 atoms, 54 k-points): 14 s (bands at 4 k-points) and 2.0 min (bands at 12 k-points) on 4 vCPUs (Intel Xeon).", "Our DFT code, r²SCAN DFPT Γ-point phonons, permittivity and Born charges with their ground state (28 atoms, 54 k-points, further k-points of its own for the field's response): 5.7 min on 4 vCPUs (AMD EPYC 9R45).", "pydefect, finite-size charge corrections, 24 runs: 2 to 4 s each on 4 vCPUs, summing to 64 s.", "Its runs, timed or not, include those on the perfect crystal, and any on an element, but not those behind its hull of competing phases."]}}